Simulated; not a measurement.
{"formula": "KTcO4", "space_group": "I4_1/a", "property": "point defect", "of": {"defect": "N on O's site"}, "method": {"name": "HSE06 supercell at one k-point, with the atoms held where r²SCAN left them after a search in PBEsol, and corrected for its size", "program": "VASP 6.6.1, with our DFT code for the band gap and the permittivities, and pydefect 0.10.1 for the correction", "known_error": "Only two deep acceptors' levels were checked, which were 0.06 and 0.13 eV deeper than measured; it binds localised holes less deeply than our study in r²SCAN, by up to 2 eV in the widest gaps."}, "notes": ["Charges from +3 to −1 were calculated, in a supercell of 60 atoms whose images lie 10.9 Å apart. There, at one mean-value k-point, away from Γ, VASP relaxed 16 defect structures with PBEsol, and then, with r²SCAN, the best at each charge that the defect held. A relaxation stops, often at its first step in the second functional, once it is predicted to gain under 4 meV more in the first or 8 meV in the second, and that gain is counted. One that runs out of steps may have up to 50 meV left. The size correction (after Kumagai and Oba) uses a static permittivity of 4.8 to 5.6 by axis.", "VASP then ran HSE06 on six of the defect's structures and on the perfect cell, with the atoms held. Those are the states that were stable in r²SCAN or might become so, and the hybrid hasn't tested any other charge. The valence-band top is the perfect cell's highest level, moved by r²SCAN's step from its k-point to the true top, and the gap of 4.8 eV is HSE06's by our DFT code.", "Only the nearest neighbours are listed, so longer bonds may be left out.", "The remaining notes are on the crystal's structure and ground state.", "The gap in r²SCAN is typically 20 to 30% too narrow, by our tests."], "caution": "Some of these results are doubtful; see the notes after them.", "structure": {"origin_choice": 2, "cell": {"a": 5.657, "c": 12.62}, "sites": [["K", "4a", 0, 0.25, 0.125], ["Tc", "4b", 0, 0.25, 0.625], ["O", "16f", 0.1198, 0.0314, 0.7024]], "relaxed_in": "r²SCAN", "starting_structure": "a calculated one from the Materials Project"}, "values": {"host_band_gap_eV": 4.77, "stable_charges": [3, 2, 1, 0, -1], "transition_levels": [{"charges": "+3/+2", "above_valence_band_eV": 0.23, "below_conduction_band_eV": 4.54}, {"charges": "+2/+1", "above_valence_band_eV": 1.7, "below_conduction_band_eV": 3.07}, {"charges": "+1/0", "above_valence_band_eV": 2.59, "below_conduction_band_eV": 2.18}, {"charges": "0/-1", "above_valence_band_eV": 2.87, "below_conduction_band_eV": 1.9}]}, "ground_state": {"method": "r²SCAN", "program": "our DFT code", "energy_above_hull_meV_per_atom": 0, "magnetic_order": "none"}, "notes_on_the_results": {"notes": ["As the Fermi level rises through the gap, the defect's charge goes from +3 to +2, then +1, then 0, then −1. (+3/+2) lies 0.23 eV above the valence-band top and 4.54 eV below the conduction-band bottom. (+2/+1) lies 1.70 eV above the valence-band top and 3.07 eV below the conduction-band bottom. (+1/0) lies 2.59 eV above the valence-band top and 2.18 eV below the conduction-band bottom. (0/−1) lies 2.87 eV above the valence-band top and 1.90 eV below the conduction-band bottom.", "Counting from the valence-band top, the study from r²SCAN's energies, in the same gap, has (+3/+2) at 0.10 eV; (+2/+1) at 1.53 eV; (+1/0) unsettled at 1.88 eV; (0/−1) at 3.40 eV. That study's energy at a charge of 0 isn't plain r²SCAN's, whose self-interaction tends to spread a carrier. The trapped hole's energy is taken from its orbital, as calculated in the same structure without that carrier.", "At a charge of −1, it has 1 Tc at 1.68 Å, where O had 1 Tc at 1.72 Å. At a charge of 0, with one unpaired electron and 52% of the atoms' spin on one N, it has 1 Tc at 1.76 Å, where O had 1 Tc at 1.72 Å. At a charge of +1, it has 1 O at 1.36 Å and 1 Tc at 1.81 Å, where O had 1 Tc at 1.72 Å, and lies 1.4 Å off the site, and one Tc atom has moved 0.8 Å away from the defect's site. At a charge of +2, with one unpaired electron and 82% of the atoms' spin on one N and one O, it has 1 O at 1.27 Å, where O had 1 Tc at 1.72 Å (of which 1 Tc is now 1.97 Å away), and lies 0.8 Å off the site, and 4 O atoms have moved 0.8 to 1.0 Å off their sites. At a charge of +3, it has 2 O at 1.32 to 1.46 Å, where O had 1 Tc at 1.72 Å (of which 1 Tc is now 2.10 Å away), and lies 1.3 Å off the site, and 2 O atoms have moved 0.9 to 1.1 Å towards the defect's site.", "At a charge of −1, HSE06 leaves a force of 1.3 eV/Å, net of any in the perfect cell, on an atom, so that state might gain up to some tenths of an eV by relaxing. With self-interaction taken out, the study in r²SCAN traps a hole 3.40 eV from the valence-band top, at a charge of 0. Methods can differ by half an eV or more on such a carrier, even on one structure.", "At a charge of +3 at least one starting structure didn't settle, or rearranged the whole cell, and is left out. That near the valence-band top, and at so high a charge, (+3/+2) may not lie in the gap at all, given the error of the correction for the cell's size.", "In the study in r²SCAN, the last hole at a charge of +3 is bound hardly more deeply, if at all, than one that traps itself in the perfect crystal, which gains 0.72 eV with its self-interaction avoided. So it may belong or pass to the host, and that charge may not be stable. HSE06 often makes so wide a gap too narrow, by a few tenths of an eV or, in the widest, by over 2 eV, so levels may lie further from one edge or both than is given, and one just inside the true gap may be missed.", "The remaining notes are on the crystal's structure and ground state.", "Learned potentials relaxed some other structures of this formula and put them higher, and DFT didn't calculate them, so one may still be lower."]}, "run_times": {"this_property": ["Our DFT code, r²SCAN single point (12 atoms, 4×4×4 k-mesh): 7 s on 4 vCPUs (AMD EPYC).", "Our DFT code, HSE06 single point (12 atoms, 32 k-points): 39 s on 16 vCPUs (AMD EPYC).", "Our DFT code, r²SCAN single point with band energies (12 atoms, 5×5×5 k-mesh, bands at 4 k-points): 7 s on 4 vCPUs (AMD EPYC).", "Our DFT code, r²SCAN DFPT Γ-point phonons, permittivity and Born charges with their ground state (12 atoms, 4×4×4 k-mesh, further k-points of its own for the field's response): 20 s on 16 vCPUs (AMD EPYC).", "pydefect, finite-size charge corrections, 29 runs: 2 to 3 s each on 4 vCPUs, summing to 72 s.", "Its runs, timed or not, include those on the perfect crystal, and the semilocal search for the defect's structures."]}}